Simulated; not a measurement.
{"formula": "Cs4Mn3Cl10", "space_group": "I4/mmm", "property": "altermagnetism and spin splitting", "method": {"name": "r²SCAN+U+rVV10 (U = 1.7 eV on Mn)", "program": "dft", "known_error": "Its classing of a given order agreed with a second analysis for all 137 antiferromagnets in our tests, so it is as sure as the calculated order and structure."}, "notes": ["The remaining notes are on the crystal's structure and ground state.", "In our tests on five chlorides and bromides, the gap in r²SCAN with a U was up to 1.5 eV too narrow.", "r²SCAN+U+rVV10 can choose the wrong magnetic order, or give one to a crystal that really has none."], "structure": {"cell": {"a": 5.099, "c": 37.121}, "sites": [["Cs", "4e", 0, 0, 0.2987], ["Cs", "4e", 0, 0, 0.4322], ["Mn", "2a", 0, 0, 0], ["Mn", "4e", 0, 0, 0.1381], ["Cl", "4c", 0, 0.5, 0], ["Cl", "4e", 0, 0, 0.0686], ["Cl", "4e", 0, 0, 0.2056], ["Cl", "8g", 0, 0.5, 0.1363]], "relaxed_in": "r²SCAN+U+rVV10 (U = 1.7 eV on Mn)", "starting_structure": "a calculated one from the Alexandria database"}, "values": {"is_altermagnet": false, "largest_spin_moment_within_a_sphere_μB": 4.48}, "ground_state": {"method": "r²SCAN+U+rVV10", "program": "dft", "energy_above_hull_meV_per_atom": 2, "magnetic_order": "antiferromagnetic"}, "notes_on_the_results": {"notes": ["In the calculated order, spins are opposed in all of the Mn1–Mn1 pairs at 5.10 Å and in all of the Mn2–Mn2 pairs at 5.10 Å. An element's sites are numbered as they come in the structure. The real crystal's pattern can be another.", "It isn't an altermagnet, since a translation takes one spin's atoms to the other's, which makes the two spins' bands the same at every k-point. None of the orders that were searched is one."]}}